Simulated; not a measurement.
{"formula": "KIn2PuI6", "space_group": "R3", "property": "relaxed structure and formation energy", "method": {"name": "r²SCAN+rVV10", "program": "dft", "known_error": "On compounds of Pa to Cm in our tests, with or without rVV10, it missed over 50 measured formation enthalpies by 0.07 to 0.08 eV per atom and 147 volumes by 2.2% on average."}, "notes": ["A learned potential took the relaxation's first steps, and DFT finished it. No distortion of lower symmetry was looked for, except any that an order of spins or orbitals brings, so the crystal may be unstable against one.", "The values with spin–orbit coupling rest on a further run, with no atom moved and the spins started along c. All the others leave it out. With Pa to Cm we haven't tested the coupling's effect on the formation energy against measurement, and it can differ much between functionals and between programs.", "The hull is built from a list of measured and predicted phases of these elements, in the same method. Most of those were relaxed by a learned potential and then loosely by DFT, which in a few left the potential's cell as it was.", "In our tests the cohesive energies of Th to Cm missed by up to 1 eV per atom.", "The density takes Pu's mass number as 244.", "A label such as In1 counts that element's sites, in the structure's order.", "The formation energy is relative to bcc K, fcc In, distorted δ-Pu (not its usual form, antiferromagnetic in r²SCAN+rVV10, unlike the real metal) and solid I₂.", "Our list of phases has no other structure of this formula, so none was compared.", "A partly filled 5f shell has several states in r²SCAN, and a calculation can end in one that is up to 0.1 eV per atom above the lowest, with another gap and another ranking of the magnetic orders.", "The moments on plutonium are the spins alone, without the orbital moment, which opposes the spin and is usually as large or larger. The real moments on plutonium, and their order, may be quite different, or they may vanish. With five 5f electrons plutonium's real moment is about 1 μB at most, and with six it is zero, so a larger spin here doesn't mean a larger real moment.", "Plutonium has no stable isotope, so this crystal is radioactive.", "r²SCAN+rVV10 can choose the wrong magnetic order, or give one to a crystal that really has none."], "caution": "Some of these results are doubtful; see the notes after them.", "values": {"formation_energy_eV_per_atom": -1.065, "energy_above_hull_meV_per_atom": 61, "cohesive_energy_eV_per_atom": 2.93, "band_gap_eV": 0.79, "gap_is_direct": false, "least_direct_gap_eV": 0.83, "density_g_per_cm3": 4.66, "volume_Å3_per_atom": 45.42, "magnetic_order": "ferromagnetic", "kind_of_order_is_decided_in_this_method": false, "net_moment_μB_per_formula_unit": 5.0, "formation_energy_with_spin_orbit_eV_per_atom": -1.039, "band_gap_with_spin_orbit_eV": 0.83, "dimensions_of_bonding": 3, "is_polar": true, "nearest_neighbours_Å": {"Pu–I": 3.09, "K–I": 3.4, "In–I": 3.42}, "neighbours": {"K": "6 I (3 at 3.40 and 3 at 3.51 Å) [KI₆ octahedron, angles 81 to 107°]", "In1": "6 I (3 at 3.42 and 3 at 3.47 Å) [InI₆ octahedron, angles 75 to 102°]", "In2": "6 I (3 at 3.43 and 3 at 3.50 Å)", "Pu": "6 I (3 at 3.09 and 3 at 3.12 Å) [PuI₆ octahedron, angles 85 to 96°]", "I1": "1 Pu at 3.09 Å, 2 In at 3.47 and 3.50 Å and 1 K at 3.51 Å", "I2": "1 Pu at 3.12 Å, 1 K at 3.40 Å and 2 In at 3.42 and 3.43 Å"}, "lowest_mixture_of_other_formulas": [{"formula": "InI", "space_group": "Cmcm", "share_of_atoms": 0.4, "formation_energy_eV_per_atom": -0.522, "structure_is_from": "the Materials Project"}, {"formula": "K2PuI5", "space_group": "Pnma", "share_of_atoms": 0.4, "formation_energy_eV_per_atom": -1.586, "structure_is_by_analogy": true}, {"formula": "PuI3", "space_group": "Cmcm", "share_of_atoms": 0.2, "formation_energy_eV_per_atom": -1.414, "structure_is_from": "the Materials Project"}], "energy_above_that_mixture_meV_per_atom": 61}, "structure": {"cell": {"a": 8.611, "c": 21.22}, "sites": [["K", "3a", 0, 0, 0], ["In", "3a", 0, 0, 0.2035], ["In", "3a", 0, 0, 0.7215], ["Pu", "3a", 0, 0, 0.5153], ["I", "9b", 0.0597, 0.3436, 0.1033], ["I", "9b", 0.0552, 0.674, 0.2741]], "relaxed_in": "r²SCAN+rVV10", "before_relaxation": {"source": "a calculated one from the Alexandria database", "space_group": "R3", "cell": {"a": 8.608, "c": 22.725}, "sites": [["K", "3a", 0, 0, 0], ["In", "3a", 0, 0, 0.195], ["In", "3a", 0, 0, 0.7063], ["Pu", "3a", 0, 0, 0.5108], ["I", "9b", 0.0532, 0.3478, 0.1025], ["I", "9b", 0.0541, 0.6733, 0.2644]]}}, "notes_on_the_results": {"notes": ["Through its 6 I, In1 shares edges with 3 Pu, and corners with 6 In (In–I–In 115 to 135°). Through its 6 I, In2 shares a face with 1 Pu, and corners with 6 In (In–I–In 115 to 135°) and 3 Pu. Through its 6 I, Pu shares a face with 1 In, edges with 3 In, and corners with 3 In. That count leaves out K.", "The magnetic order is undecided, since the lowest states are too close to rank with confidence.", "The gap depends on the order: in r²SCAN+rVV10 and on the same k-points, another state, with opposed spins and no net moment, has a gap that is 0.07 eV wider.", "A distortion to a lower symmetry shifts atoms by up to 0.02 Å, which is averaged out in the structure that is given.", "The band gap is indirect, from Γ to the zone-boundary point k = (0.5, 0, 0.5). Both edges of the gap belong to the majority spin. The least direct gap within one spin lies at Γ. r²SCAN puts the filled 5f levels of plutonium too high and the empty ones too low, so the real gap may be much wider than r²SCAN's, as it was by 1.5 to 2 eV in our tests of three dioxides. Here k is in the reciprocal axes of the conventional cell.", "Spin–orbit coupling changes the gap by at most a third, and on average narrows the direct gaps by under a third of the least one, so the bands are taken not to be inverted by it."]}, "run_times": {"relaxation_and_ground_state": ["The learned potential PET-OMat, first guess at the structure, which DFT may not use (10 atoms): 14 s on 4 vCPUs (Intel Xeon).", "r²SCAN+rVV10 single point, 2 runs (10 atoms, spin-polarised): 1.7 min (50 k-points, light settings) and 2.6 min (25 k-points) on 4 vCPUs (Intel Xeon).", "r²SCAN+rVV10 single point, 7 runs (spin-polarised): from 33 s (20 atoms, 25 k-points, light settings) to 11 min (10 atoms, 108 k-points) on 16 vCPUs (Intel Xeon), summing to 33 min.", "r²SCAN+rVV10 relaxation, 4 runs (spin-polarised): from 3.1 min (10 atoms, 98 k-points, 2 steps) to 63 min (20 atoms, 24 k-points, 8 steps) on 16 vCPUs (Intel Xeon), summing to 98 min.", "r²SCAN+rVV10 relaxation (20 atoms, 48 k-points, spin-polarised, 2 steps): 29 min on 32 vCPUs (Intel Xeon).", "r²SCAN+rVV10 relaxation, with its SCF unconverged (20 atoms, 48 k-points, spin-polarised): 24 min on 16 vCPUs (Intel Xeon).", "r²SCAN+rVV10 single point with band energies, 3 runs (10 atoms, spin-polarised): from 5.0 min (3×3×3 k-mesh, bands at 14 k-points) to 16 min (108 k-points, bands at 51 k-points) on 16 vCPUs (Intel Xeon), summing to 33 min.", "r²SCAN+rVV10+SOC single point with band energies, 2 runs (10 atoms, 3×3×3 k-mesh): 13 min (bands at 14 k-points) and 57 min (with a search for the band edges over many further k-points) on 16 vCPUs (Intel Xeon).", "Together these used 85 vCPU-hours."]}}